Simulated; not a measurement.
{"formula": "Cs2YbMgAs2", "space_group": "P-4m2", "property": "a calculation that gave no result", "of": {"calculation": "an absorption spectrum with spin–orbit coupling", "settings": {"gap": "HSE06", "wavelength": 589, "thickness": 500}}, "method": {"name": "an absorption spectrum with spin–orbit coupling, for the crystal as relaxed in r²SCAN+rVV10", "program": "dft"}, "notes": ["The remaining notes are on the crystal's structure and ground state.", "r²SCAN binds trivalent Yb too weakly, by about 0.6 eV for each Yb atom beyond its usual error, and divalent YbCl₂ by 0.4, in our tests against measurement. It also puts Yb's filled 4f levels too high, which narrows the gap of a compound of divalent Yb or closes it.", "The ground state's two gaps alone don't show whether spin–orbit coupling has inverted the bands."], "caution": "The crystal's structure or ground state is in some doubt; see the notes after the results.", "structure": {"cell": {"a": 4.831, "c": 8.41}, "sites": [["Cs", "2g", 0, 0.5, 0.3674], ["Yb", "1a", 0, 0, 0], ["Mg", "1b", 0.5, 0.5, 0], ["As", "2g", 0, 0.5, 0.8248]], "relaxed_in": "r²SCAN+rVV10", "starting_structure": "a calculated one from the Open Quantum Materials Database"}, "ground_state": {"method": "r²SCAN+rVV10", "program": "dft", "energy_above_hull_meV_per_atom": 0, "magnetic_order": "none"}, "notes_on_the_results": {"notes": ["With spin–orbit coupling r²SCAN's bands have no gap, against 0.08 eV without it, and a metal's spectrum with the coupling hasn't been set up here.", "The remaining notes are on the crystal's structure and ground state.", "In r²SCAN+rVV10, a gap as narrow as this crystal's is often half the real one, or less."]}, "run_times": {"this_calculation": ["r²SCAN single point, 3 runs (6 atoms): from 6 s (75 k-points) to 28 s (432 k-points) on 4 vCPUs (Intel Xeon), summing to 50 s.", "r²SCAN single point with band energies, 2 runs (6 atoms, 216 k-points): 19 s (bands at 10 k-points) and 48 s (bands at 122 k-points) on 4 vCPUs (Intel Xeon).", "r²SCAN+SOC single point with band energies (6 atoms, 128 k-points, with a search for the band edges over many further k-points): 18 s on 16 vCPUs (Intel Xeon).", "Together these used 13 vCPU-minutes."]}}